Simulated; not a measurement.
{"series": "Splitting the dimer of M(OMe)5, in the gas", "what_changes": "the central atom, M", "about": "These values are gathered from the members' own records, and the series may have further members that aren't given here. A pair of members is compared in the methods that have both. The methods disagree on it if two put it in opposite orders, each by more than any stated margin, and it's otherwise too close to tell if one is within that margin. Signs are counted likewise. A percentage is null where the mean size is within the margin. Agreement between methods doesn't show that they're right.", "quantities": [{"quantity": "the reaction's enthalpy at 298 K, in kJ/mol", "methods_and_checks": ["Single points, in Gaussian bases, on PBE0-D3(BJ) structures, with shared vibrational and spin–orbit terms. CCSD(T) is in a triple-zeta basis, with MP2's correction to quadruple zeta. A member may never have been made. The check that follows covers only the members that are marked as within it. On 20 measured enthalpies of splitting dimers (halides of Li, Na, K, Al, Ga, In, Sn and Fe, and Al2Me6), ωB97M-V is off by a mean of 5 kJ/mol (3.1%), and passes the marks that were set beforehand."], "members": [{"member": "Nb(OMe)5", "note": "The dimer is bridged by 2 OMe.", "ωB97M-V": 147.2, "PBE0-D3(BJ)": 127.5, "r²SCAN-D4": 133.2, "ωB97M(2)": 150.6}, {"member": "Ta(OMe)5", "note": "The dimer is bridged by 2 OMe.", "ωB97M-V": 161.9, "PBE0-D3(BJ)": 139.7, "r²SCAN-D4": 144.1, "ωB97M(2)": 168.6}, {"member": "Mo(OMe)5", "note": "The dimer is bridged by 2 OMe. In ωB97M-V, [Mo(OMe)5]2 is a mixture of spins (⟨S²⟩ is 1.00, against 0.00 for a pure singlet), and its energy isn't corrected for that. In ωB97M-V the triplet of [Mo(OMe)5]2 is only 0 kJ/mol higher, which is too little to be sure of its spin.", "ωB97M-V": 140.3, "PBE0-D3(BJ)": 111.2, "r²SCAN-D4": 133.2, "ωB97M(2)": 143.7}, {"member": "W(OMe)5", "note": "The dimer is bridged by 2 OMe. The methods disagree on the spin of [W(OMe)5]2: the singlet is lower in PBE0-D3(BJ) and r²SCAN-D4 and ωB97M(2). Every value is for the triplet.", "ωB97M-V": 168.4, "PBE0-D3(BJ)": 140.1, "r²SCAN-D4": 156.8, "ωB97M(2)": 172.2}], "agreement": {"margin": 4.0, "all methods": {"on_each_member's_sign": {"agree": 4, "disagree": 0}, "on_each_pair's_order": {"agree": 4, "disagree": 0, "too_close_to_tell": 2}}, "PBE0-D3(BJ) against ωB97M-V": {"on_each_member's_sign": {"agree": 4, "disagree": 0}, "on_each_pair's_order": {"agree": 5, "disagree": 0, "too_close_to_tell": 1}, "mean_difference": -24.8, "mean_absolute_difference_as_percent_of_the_mean_size": 16.1, "mean_absolute_difference_in_changes_between_members_as_percent_of_their_mean_size": 34.6}, "r²SCAN-D4 against ωB97M-V": {"on_each_member's_sign": {"agree": 4, "disagree": 0}, "on_each_pair's_order": {"agree": 5, "disagree": 0, "too_close_to_tell": 1}, "mean_difference": -12.6, "mean_absolute_difference_as_percent_of_the_mean_size": 8.2, "mean_absolute_difference_in_changes_between_members_as_percent_of_their_mean_size": 34.8}, "ωB97M(2) against ωB97M-V": {"on_each_member's_sign": {"agree": 4, "disagree": 0}, "on_each_pair's_order": {"agree": 5, "disagree": 0, "too_close_to_tell": 1}, "mean_difference": 4.32, "mean_absolute_difference_as_percent_of_the_mean_size": 2.8, "mean_absolute_difference_in_changes_between_members_as_percent_of_their_mean_size": 10.4}}}]}